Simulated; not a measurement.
{"material": "amorphous SiO₂/largely crystalline HfO₂ with an oxide layer of 75% Sr and 25% Ba", "family": "dipole layers between amorphous silica and largely crystalline hafnia", "design": {"dopant": "Ba", "codopant": "Sr", "share": 75}, "added_cations_1e14_per_cm2": {"Ba": 1.81, "Sr": 5.44}, "method": "Learned potentials made this structure. NEP89 quenched the two films, and PET-MAD relaxed them, and then, with every mass set to 25 u, melted the middle of the stack at 5000 K, held it at 3200 K for 4.5 ps, cooled it to 1400 K in 9 ps and then to 100 K, and relaxed it. r²SCAN at 500 eV (PAW, Γ point, dipole correction) then relaxed it for up to 12 steps, towards 0.12 eV/Å. Atoms tagged 0 stayed where the potentials put them, and those tagged 2 moved as one body. The undoped stacks' and crystalline oxides' values were calculated beforehand in the DFT code, with the same PAW files. A threshold shift is the vacuum step of a blank, which is the same stack with a layer of HfO₂, less this stack's.", "check_against_measurements": "This method missed its check: for six elements, differences between mean shifts were 0.32 V off, where 0.25 was allowed and predicting no change gives 0.44. That supports a large change's direction, and not its size. The other quantities are unchecked. No measured shift was compared for Ba. Measured with Sr alone, in other stacks: the most negative of five caps of unknown dose (Kirsch et al., Applied Physics Letters, 2008), whose shifts were 0.25 to 0.6 V in size (Sivasubramani et al., VLSI Symposium 2007).", "limits": "There is no silicon channel, gate metal or fixed charge, and the layer was put at the interface by hand. The potentials have no explicit long-range electrostatics. PET-MAD's energies favour large dipoles more than r²SCAN's do, so it probably exaggerates differences between layers. The slab's free faces can set its gap. The melt's height is fixed by an assumed volume for each oxide, which the added thickness mostly repeats.", "note": "This is one small glass. Its step scatters from glass to glass by 0.6 to 1.2 V, depending on the layer, so only the mean of many is a prediction. A state's shares are as the DFT code divides it among the atoms, and another division would give other shares.", "zero_of_the_shifts": "The blank only adds HfO₂ to HfO₂, which should shift nothing, yet its vacuum step lies 0.26 ± 0.05 V from that of the stack with no layer, for an unknown cause. So the zero of these shifts is unsure by about that much, and those from the blank were mostly more negative than the measured ones.", "threshold_shift_of_all_cells_V": {"mean": -1.08, "standard_error": 0.088, "cells": 127, "mean_from_the_stack_with_no_layer": -0.823}, "r2SCAN": {"vacuum_step_hafnia_less_silica_eV": -2.811, "slab_gap_eV": 2.444, "highest_filled_state_shares": {"O": 0.94, "Si": 0.04, "Hf": 0.0, "Ba": 0.0, "Sr": 0.02}, "lowest_empty_state_shares": {"O": 0.4, "Si": 0.0, "Hf": 0.6, "Ba": 0.0, "Sr": 0.0}, "threshold_shift_V": 1.843, "largest_force_left_eV_per_angstrom": 0.098, "dopants": {"Ba": {"effective_coordination_number": 5.29, "oxygen_bond_angstrom": 2.639, "share_of_its_oxygens_on_Si": 0.83, "share_of_its_oxygens_on_Hf": 0.25}, "Sr": {"effective_coordination_number": 5.01, "oxygen_bond_angstrom": 2.538, "share_of_its_oxygens_on_Si": 0.6, "share_of_its_oxygens_on_Hf": 0.44}}, "Si_O_Si_bridges": 42, "oxygens_on_one_Si": 12, "O_O_bonds": 0}, "structure_from_the_learned_potentials": {"cell_angstrom": [10.5, 10.5, 29.0], "elements": "O O O Si O O Si O O Si Si Si O O Si Si O Si O Si O Si Si Si O O Si O Si O O O Si Si O O Si O O Si O O Si O O O O O O O O O O Si O Si Si O O Si O O O O O O O O Si O O O O Hf Hf O O O O O O O O Hf Hf O O Hf O O O Hf O O O O Hf Hf O O O O Hf O Hf O O O Hf O Hf Hf O O O O O Hf Hf Hf O O O Hf Hf O O Hf O Hf O O O Hf O Hf O O O O Hf O Hf O Ba Sr O O Ba O O Sr O Sr O O Sr Sr O Sr", "tags": "0110111100111100010000100000110111010111101111010000110011100111100010102121122122212112121111111122221112222122121112211221221112222211211222111111111111111111", "positions_angstrom": [[9.99, 1.163, 5.256], [4.802, 2.107, 12.378], [3.618, 10.234, 12.753], [6.334, 0.602, 7.046], [10.469, 8.42, 9.177], [7.796, 5.968, 12.509], [6.92, 5.457, 11.291], [0.585, 9.202, 11.468], [8.33, 4.993, 7.748], [7.31, 4.896, 9.012], [10.427, 1.702, 9.124], [4.197, 8.397, 9.735], [8.512, 9.911, 10.781], [10.157, 1.038, 12.143], [10.016, 8.405, 7.636], [2.273, 7.023, 6.866], [2.165, 5.665, 5.968], [10.121, 5.918, 15.615], [5.89, 4.426, 8.332], [10.462, 2.546, 6.045], [2.137, 4.033, 8.037], [7.879, 7.685, 5.822], [3.905, 5.623, 11.315], [8.198, 4.75, 6.132], [9.816, 9.944, 7.136], [5.176, 10.099, 6.494], [4.969, 8.501, 6.716], [7.59, 0.715, 6.027], [6.353, 1.57, 12.357], [6.967, 6.297, 9.85], [8.616, 7.689, 7.26], [3.177, 1.762, 14.405], [0.68, 2.287, 11.811], [9.681, 9.974, 11.956], [2.608, 6.528, 8.391], [7.646, 4.15, 10.451], [9.007, 10.452, 5.811], [2.812, 5.713, 12.468], [3.379, 4.661, 10.136], [7.708, 0.514, 9.827], [2.217, 1.806, 11.918], [3.49, 7.952, 6.271], [5.055, 9.485, 12.34], [9.234, 9.542, 13.418], [8.852, 1.509, 9.325], [6.23, 10.495, 12.907], [8.546, 9.016, 5.059], [0.402, 2.741, 10.283], [6.987, 0.029, 8.411], [0.841, 7.789, 6.915], [8.214, 6.169, 5.289], [1.482, 3.083, 5.684], [4.115, 7.087, 10.639], [3.434, 1.371, 12.883], [6.249, 7.796, 5.978], [5.566, 3.624, 6.933], [2.127, 5.167, 9.205], [10.445, 6.912, 16.929], [0.828, 0.376, 9.395], [2.477, 4.132, 6.452], [10.492, 2.224, 7.628], [7.302, 2.417, 13.322], [5.067, 9.414, 10.702], [2.653, 9.021, 9.661], [5.12, 8.147, 13.176], [5.664, 2.043, 7.246], [4.088, 3.887, 6.305], [4.992, 8.235, 8.305], [1.089, 9.358, 9.893], [6.736, 4.058, 5.885], [0.801, 5.496, 9.971], [9.41, 3.754, 5.702], [3.551, 0.344, 21.927], [9.013, 0.207, 19.807], [2.138, 5.601, 22.412], [5.334, 3.483, 18.978], [4.621, 8.726, 19.221], [8.759, 2.102, 23.892], [8.761, 9.098, 23.893], [2.622, 0.534, 17.989], [1.023, 0.351, 22.127], [6.274, 3.852, 22.127], [0.702, 9.102, 23.939], [8.776, 7.414, 19.811], [10.055, 0.35, 23.519], [0.334, 1.316, 16.456], [3.643, 6.316, 15.051], [2.14, 9.101, 22.412], [7.949, 2.126, 20.163], [8.76, 5.602, 23.894], [2.327, 9.101, 20.28], [8.954, 3.99, 19.819], [0.177, 1.04, 19.359], [6.25, 2.228, 16.347], [7.293, 7.35, 18.441], [5.694, 8.846, 16.592], [3.312, 7.313, 19.835], [6.319, 5.431, 18.541], [8.803, 7.345, 21.935], [3.509, 9.099, 23.885], [8.803, 0.346, 21.936], [0.701, 2.102, 23.94], [4.06, 7.396, 16.504], [5.578, 5.868, 16.827], [1.181, 2.051, 18.001], [6.275, 0.353, 22.127], [3.55, 3.848, 21.929], [1.022, 3.851, 22.124], [4.803, 7.351, 23.514], [0.093, 3.61, 18.814], [7.391, 9.102, 22.42], [2.138, 2.102, 22.412], [7.514, 9.153, 20.322], [5.949, 2.101, 23.94], [7.76, 3.958, 18.191], [0.452, 4.614, 16.29], [9.887, 8.926, 19.241], [4.802, 0.35, 23.512], [10.055, 3.85, 23.518], [6.661, 2.115, 18.194], [2.756, 2.097, 20.205], [1.024, 7.35, 22.126], [6.276, 7.352, 22.129], [3.551, 3.961, 19.737], [4.803, 3.851, 23.513], [5.95, 5.601, 23.941], [7.81, 0.283, 18.149], [6.396, 9.241, 18.4], [4.72, 5.842, 19.704], [7.39, 2.102, 22.419], [3.508, 2.099, 23.883], [3.51, 5.602, 23.884], [0.703, 5.6, 23.939], [10.055, 7.35, 23.518], [2.569, 6.925, 17.97], [0.971, 5.432, 18.093], [3.552, 7.347, 21.928], [2.494, 3.862, 18.025], [2.208, 5.542, 20.242], [8.8, 3.849, 21.936], [7.39, 5.602, 22.421], [5.949, 9.103, 23.94], [3.528, 0.202, 19.703], [10.025, 5.887, 19.493], [2.359, 4.231, 14.504], [10.236, 5.534, 11.977], [6.732, 1.364, 10.785], [5.406, 5.129, 11.822], [7.453, 7.921, 14.276], [7.609, 5.549, 20.324], [8.559, 5.606, 15.381], [4.297, 0.435, 16.004], [0.393, 6.416, 14.282], [2.507, 7.868, 13.551], [0.299, 3.341, 12.955], [2.917, 8.89, 15.858], [9.408, 1.668, 14.445], [6.591, 4.303, 14.846], [5.313, 0.626, 18.796], [0.907, 9.223, 17.211]]}, "structure_after_r2SCAN": {"cell_angstrom": [10.5, 10.5, 29.0], "elements": "O O O Si O O Si O O Si Si Si O O Si Si O Si O Si O Si Si Si O O Si O Si O O O Si Si O O Si O O Si O O Si O O O O O O O O O O Si O Si Si O O Si O O O O O O O O Si O O O O Hf Hf O O O O O O O O Hf Hf O O Hf O O O Hf O O O O Hf Hf O O O O Hf O Hf O O O Hf O Hf Hf O O O O O Hf Hf Hf O O O Hf Hf O O Hf O Hf O O O Hf O Hf O O O O Hf O Hf O Ba Sr O O Ba O O Sr O Sr O O Sr Sr O Sr", "tags": "0110111100111100010000100000110111010111101111010000110011100111100010102121122122212112121111111122221112222122121112211221221112222211211222111111111111111111", "positions_angstrom": [[9.99, 1.163, 5.256], [4.79, 2.143, 12.292], [3.583, 10.288, 12.683], [6.334, 0.602, 7.046], [10.459, 8.429, 9.181], [7.733, 5.91, 12.53], [6.884, 5.432, 11.276], [0.576, 9.202, 11.467], [8.33, 4.993, 7.748], [7.31, 4.896, 9.012], [10.437, 1.701, 9.114], [4.196, 8.391, 9.725], [8.493, 9.888, 10.789], [10.159, 1.06, 12.062], [10.016, 8.405, 7.636], [2.273, 7.023, 6.866], [2.165, 5.665, 5.968], [10.084, 5.983, 15.538], [5.89, 4.426, 8.332], [10.462, 2.546, 6.045], [2.137, 4.033, 8.037], [7.879, 7.685, 5.822], [3.878, 5.615, 11.286], [8.198, 4.75, 6.132], [9.816, 9.944, 7.136], [5.176, 10.099, 6.494], [4.969, 8.501, 6.716], [7.59, 0.715, 6.027], [6.332, 1.586, 12.282], [6.958, 6.297, 9.857], [8.616, 7.689, 7.26], [3.201, 1.809, 14.347], [0.648, 2.334, 11.764], [9.68, 10.0, 11.936], [2.608, 6.528, 8.391], [7.633, 4.14, 10.448], [9.007, 10.452, 5.811], [2.749, 5.715, 12.401], [3.365, 4.654, 10.11], [7.715, 0.492, 9.81], [2.196, 1.9, 11.896], [3.49, 7.952, 6.271], [5.016, 9.516, 12.315], [9.246, 9.642, 13.425], [8.871, 1.484, 9.343], [6.182, 10.536, 12.894], [8.546, 9.016, 5.059], [0.408, 2.78, 10.234], [6.987, 0.029, 8.411], [0.841, 7.789, 6.915], [8.214, 6.169, 5.289], [1.482, 3.083, 5.684], [4.127, 7.084, 10.639], [3.423, 1.426, 12.816], [6.249, 7.796, 5.978], [5.566, 3.624, 6.933], [2.11, 5.169, 9.19], [10.443, 6.935, 16.875], [0.849, 0.383, 9.402], [2.477, 4.132, 6.452], [10.492, 2.224, 7.628], [7.301, 2.45, 13.205], [5.065, 9.41, 10.687], [2.65, 9.009, 9.674], [5.067, 8.197, 13.181], [5.664, 2.043, 7.246], [4.088, 3.887, 6.305], [4.992, 8.235, 8.305], [1.087, 9.359, 9.889], [6.736, 4.058, 5.885], [0.779, 5.519, 9.936], [9.41, 3.754, 5.702], [3.636, 0.295, 21.696], [9.078, 0.164, 19.58], [2.224, 5.551, 22.181], [5.389, 3.441, 18.712], [4.686, 8.67, 18.946], [8.844, 2.053, 23.66], [8.846, 9.049, 23.662], [2.706, 0.514, 17.774], [1.109, 0.302, 21.896], [6.36, 3.803, 21.896], [0.787, 9.052, 23.708], [8.853, 7.366, 19.568], [10.14, 0.301, 23.288], [0.37, 1.3, 16.291], [3.598, 6.284, 14.906], [2.225, 9.051, 22.181], [8.007, 2.073, 19.952], [8.845, 5.553, 23.663], [2.423, 9.058, 20.063], [9.006, 3.942, 19.594], [0.245, 0.992, 19.148], [6.328, 2.159, 16.136], [7.368, 7.302, 18.21], [5.787, 8.813, 16.366], [3.402, 7.271, 19.602], [6.388, 5.384, 18.291], [8.888, 7.296, 21.703], [3.595, 9.049, 23.654], [8.888, 0.297, 21.705], [0.786, 2.052, 23.709], [4.099, 7.383, 16.296], [5.615, 5.857, 16.616], [1.258, 2.025, 17.806], [6.361, 0.304, 21.895], [3.635, 3.799, 21.698], [1.107, 3.801, 21.893], [4.888, 7.301, 23.282], [0.166, 3.57, 18.632], [7.476, 9.052, 22.188], [2.223, 2.052, 22.18], [7.582, 9.1, 20.096], [6.034, 2.052, 23.709], [7.834, 3.903, 17.962], [0.418, 4.654, 16.154], [9.969, 8.89, 19.073], [4.888, 0.3, 23.281], [10.14, 3.801, 23.287], [6.736, 2.066, 17.969], [2.832, 2.054, 19.985], [1.11, 7.301, 21.895], [6.361, 7.303, 21.897], [3.629, 3.919, 19.496], [4.888, 3.801, 23.282], [6.035, 5.551, 23.71], [7.897, 0.227, 17.905], [6.472, 9.192, 18.162], [4.799, 5.788, 19.481], [7.475, 2.053, 22.187], [3.593, 2.05, 23.651], [3.595, 5.553, 23.652], [0.788, 5.55, 23.707], [10.14, 7.301, 23.287], [2.626, 6.886, 17.764], [1.021, 5.415, 17.944], [3.637, 7.297, 21.696], [2.556, 3.838, 17.804], [2.284, 5.501, 20.019], [8.885, 3.8, 21.705], [7.475, 5.552, 22.189], [6.034, 9.054, 23.709], [3.61, 0.159, 19.469], [10.098, 5.819, 19.371], [2.295, 4.218, 14.4], [10.184, 5.56, 11.914], [6.713, 1.349, 10.729], [5.371, 5.111, 11.814], [7.451, 7.97, 14.185], [7.662, 5.502, 20.095], [8.517, 5.707, 15.334], [4.396, 0.391, 15.77], [0.331, 6.514, 14.203], [2.436, 7.873, 13.417], [0.218, 3.375, 12.901], [2.961, 8.887, 15.692], [9.341, 1.653, 14.367], [6.596, 4.384, 14.576], [5.404, 0.57, 18.595], [0.965, 9.232, 17.013]]}, "run_times": ["melt and quench of 2 cells with the learned potential PET-MAD, 64 runs (160 atoms): 2,636 to 7,212 s each on 4 vCPUs (AMD EPYC, Intel Xeon).", "r²SCAN relaxation, 127 runs (160 atoms): 93 to 1,221 s each on 16 vCPUs (AMD EPYC, Intel Xeon).", "HSE06 single point, 4 runs (160 atoms): 686 to 1,504 s each on 16 vCPUs (AMD EPYC, Intel Xeon)."]}